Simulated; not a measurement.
{"formula": "ScZr2Al2", "space_group": "P4/mbm", "property": "orbital make-up of the electronic states", "method": {"name": "r²SCAN, with Löwdin's projections of the states", "program": "our DFT code", "known_error": "In our tests on 61 crystals, our DFT code and VASP agreed within 0.05 eV on a centre and 1 point on a share nine times in ten, but another choice of orbitals often changes a share by 10 to 60% of itself, and typically moves a centre by 0.1 eV, or by 0.3 for an early metal's d and 0.7 for a metal's p."}, "notes": ["Our DFT code projects the states on free atoms' orbitals, made orthogonal by Löwdin's method, and our own script averages over energy, so counts and shares are approximate.", "A shell's centre is the mean energy of the middle 80% of its filled states, over all its element's atoms, and its marks are the means around their 10% and 90% points. Its count includes its share of the bonds, so a formally empty shell has one too.", "Energies are from the Fermi level, and states are counted down to −17 eV. A shell may have gaps between its marks, so its centre is a mean and needn't be a level. Weight in a distant band can pull a mark far out, and the centre too.", "Densities of states are of both spins, and are converged to about 5%, except beside narrow peaks and in dips. Those at the Fermi level are averaged over about 0.1 eV, so beside a steep edge they take in its tail.", "The rest of the states lies in shells that aren't named, such as most elements' outer s, or in no orbital, as between the atoms. Most metals' empty p shells aren't projected on, so their neighbours' counts and shares take in part of that weight.", "The d shell of Sc is wide enough to take in part of the neighbours' states, so its weight in the filled states and at the Fermi level can be too high."], "caution": "The crystal's structure or ground state is in some doubt; see the notes after the results.", "structure": {"cell": {"a": 7.689, "c": 3.518}, "sites": [["Sc", "2a", 0, 0, 0], ["Zr", "4h", 0.1758, 0.6758, 0.5], ["Al", "4g", 0.3788, 0.8788, 0]], "relaxed_in": "r²SCAN", "starting_structure": "a calculated one from the Alexandria database"}, "values": {"filled_shells": {"Sc 3d": {"electrons_per_atom": 1.6, "centre_eV": -0.94, "lower_mark_eV": -3.2, "upper_mark_eV": -0.1}, "Zr 4d": {"electrons_per_atom": 3.2, "centre_eV": -1.36, "lower_mark_eV": -4.0, "upper_mark_eV": -0.2}, "Al 3p": {"electrons_per_atom": 2.4, "centre_eV": -2.05, "lower_mark_eV": -4.8, "upper_mark_eV": -0.7}}, "states_at_the_fermi_level_per_eV_per_atom": 1.09, "mean_states_per_eV_per_atom_in_ranges_from_the_fermi_level": {"−1.5 to 0 eV": 1.04, "−0.3 to 0 eV": 1.09, "0 to 0.3 eV": 1.01, "0 to 1.5 eV": 0.65}, "shares_at_the_fermi_level_percent": {"Zr 4d": 53, "Sc 3d": 29, "Al 3p": 9, "the rest": 9}, "states_at_the_fermi_level_per_eV_per_atom_of_its_element": {"Sc 3d": 1.58, "Zr 4d": 1.44, "Al 3p": 0.24}}, "ground_state": {"method": "r²SCAN", "program": "our DFT code", "energy_above_hull_meV_per_atom": 61, "magnetic_order": "ferromagnetic", "kind_of_order_is_decided_in_this_method": false}, "notes_on_the_results": {"notes": ["Within 1.5 eV of the Fermi level the density of states, per eV and atom and averaged over about 0.1 eV, is highest (1.22) at −1.05 eV. It stays above half of that from −1.73 to +0.62 eV, which reaches beyond those 1.5 eV. Within 1.5 eV of the Fermi level it is lowest (0.41) at +1.30 eV.", "The remaining notes are on the crystal's structure and ground state.", "The magnetic order is undecided, since the lowest states are too close to rank with confidence. DFT often gives a metal weak moments that the real one lacks, so this one's may not be real."]}, "run_times": {"this_property": ["Our DFT code, r²SCAN single point with density of states, 2 runs (10 atoms, 1,539-point k-mesh for the density of states, spin-polarised): 45 s (250 k-points) and 82 s (735 k-points) on 16 vCPUs (Intel Xeon)."]}}